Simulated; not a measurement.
{"formula": "MgTi4Te8", "space_group": "R-3m", "property": "Bader charges", "method": {"name": "r²SCAN+rVV10, with Bader's analysis of the density", "program": "our DFT code", "known_error": "In our tests on over 100 crystals, our DFT code's and VASP's mean charges of an element differed by 0.01 e in the median, and by about 0.3 e at most, in perchlorates, where our DFT code's match a calculation with all the electrons."}, "notes": ["Sites are numbered by element in the order of the structure's list, and are given only where an element's atoms differ by 0.05 e or more.", "A Bader charge is not an oxidation state: in a salt it's usually smaller, and in an alloy it also counts how the atoms share the space.", "Our own script averages the atoms' charges, and gives any maximum of the density on a bond between two like atoms of a non-metal or metalloid to those atoms.", "Electrons between the atoms, as in an electride, count as an atom's unless the density has a maximum there.", "The values leave out spin–orbit coupling.", "The remaining notes are on the crystal's structure and ground state.", "r²SCAN+rVV10 can give a metal moments that are too large, or that the real one lacks, and can choose the wrong order."], "caution": "The crystal's structure or ground state is in some doubt; see the notes after the results.", "values": {"mean_charges_e": {"Mg": 1.64, "Ti": 1.47, "Te": -0.94}, "charges_of_unlike_sites_e": {"Te1": -0.8, "Te2": -0.98}, "mean_basin_volumes_Å3": {"Mg": 6.5, "Ti": 11.3, "Te": 38.4}}, "structure": {"cell": {"a": 7.68, "c": 21.069}, "sites": [["Mg", "3a", 0, 0, 0], ["Ti", "3b", 0, 0, 0.5], ["Ti", "9d", 0.5, 0, 0.5], ["Te", "6c", 0, 0, 0.2466], ["Te", "18h", 0.1653, 0.8347, 0.5802]], "relaxed_in": "r²SCAN+rVV10", "starting_structure": "a calculated one from the Alexandria database"}, "ground_state": {"method": "r²SCAN+rVV10", "program": "our DFT code", "energy_above_hull_meV_per_atom": 48, "magnetic_order": "ferromagnetic", "kind_of_order_is_decided_in_this_method": false}, "notes_on_the_results": {"notes": ["The remaining notes are on the crystal's structure and ground state.", "The magnetic order is undecided, since the lowest states are too close to rank with confidence."]}, "run_times": {"this_property": ["Our DFT code, r²SCAN+rVV10 single point with Bader charges (13 atoms, 400 k-points, spin-polarised): 46 s on 16 vCPUs (AMD EPYC)."]}}